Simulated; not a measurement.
{"formula": "BaAgTeF", "space_group": "P4/nmm", "property": "point defect", "of": {"defect": "Te on F's site"}, "method": {"name": "HSE06 supercell at one k-point, with the atoms held where r²SCAN+rVV10 left them after a search in PBEsol, and corrected for its size", "program": "VASP 6.6.1, with our DFT code for the band gap and the permittivities, and pydefect 0.10.1 for the correction"}, "notes": ["Charges from +1 to −1 were calculated, in a supercell of 48 atoms whose images lie 10.1 Å apart. There, at one mean-value k-point, away from Γ, VASP relaxed ten defect structures with PBEsol, and then, with r²SCAN+rVV10, the best at each charge that the defect held. A relaxation stops, often at its first step in the second functional, once it is predicted to gain under 4 meV more in the first or 8 meV in the second, and that gain is counted. One that runs out of steps may have up to 50 meV left. The size correction (after Kumagai and Oba) uses a static permittivity of 12.3 to 13.2 by axis.", "Only the nearest neighbours are listed, so longer bonds may be left out.", "The remaining notes are on the crystal's structure and ground state.", "r²SCAN+rVV10 puts Cu's and Ag's filled d levels too high, so such a compound's gap is typically 0.6 to 1.1 eV too narrow, and can close.", "With spin–orbit coupling a gap in r²SCAN+rVV10 is usually too narrow, so it needn't be nearer the real one than the gap without."], "caution": "Some of these results are doubtful; see the notes after them.", "values": {"host_band_gap_eV": 2.52, "stable_charges": [1, 0, -1], "transition_levels": [{"charges": "+1/0", "above_valence_band_eV": 0.48, "below_conduction_band_eV": 2.04}, {"charges": "0/-1", "above_valence_band_eV": 0.82, "below_conduction_band_eV": 1.7}]}, "structure": {"origin_choice": 2, "cell": {"a": 4.529, "c": 9.544}, "sites": [["Ag", "2a", 0.75, 0.25, 0], ["Ba", "2c", 0.25, 0.25, 0.3538], ["Te", "2c", 0.25, 0.25, 0.8129], ["F", "2b", 0.75, 0.25, 0.5]], "relaxed_in": "r²SCAN+rVV10", "starting_structure": "a calculated one from the Materials Project"}, "ground_state": {"method": "r²SCAN+rVV10", "program": "our DFT code", "energy_above_hull_meV_per_atom": 0, "magnetic_order": "none"}, "notes_on_the_results": {"notes": ["VASP then ran HSE06 on three of the defect's structures and on the perfect cell, with the atoms held. Those are the states that were stable in r²SCAN or might become so, and the hybrid hasn't tested any other charge. The valence-band top is the perfect cell's highest level, moved by r²SCAN's step from its k-point to the true top, and the gap of 2.5 eV is HSE06's by our DFT code. These values leave out spin–orbit coupling, which narrows the ground state's gap by 0.20 eV.", "As the Fermi level rises through the gap, the defect's charge goes from +1 to 0, then −1. (+1/0) lies 0.48 eV above the valence-band top and 2.04 eV below the conduction-band bottom. (0/−1) lies 0.82 eV above the valence-band top and 1.70 eV below the conduction-band bottom.", "Counting from the valence-band top, the study from r²SCAN+rVV10's energies, in the same gap, has (+1/0) at 0.47 eV; (0/−1) at 0.89 eV. Not all of that study's levels are settled.", "At a charge of −1, it has 4 Ba at 3.06 to 3.14 Å, 4 F at 3.26 to 3.71 Å and 2 Te at 3.58 to 3.67 Å, where F had 4 Ba at 2.66 Å, 4 F at 3.20 Å and 2 Te at 3.75 Å, and lies 0.4 Å off the site, and one Ba atom has moved 0.8 Å away from the defect's site. At a charge of 0, with one unpaired electron and 44% of the atoms' spin on one Te, it has 4 Ba at 3.09 to 3.23 Å, 3 F at 3.18 to 3.54 Å and 2 Te at 3.33 to 3.56 Å, where F had 4 Ba at 2.66 Å, 4 F at 3.20 Å and 1 Te at 3.75 Å (of which 1 F is now 3.84 Å away), and lies 0.6 Å off the site, and one Ba atom has moved 0.9 Å away from the defect's site. At a charge of +1, it has 1 Te at 2.90 Å, 2 F at 3.11 to 3.20 Å and 4 Ba at 3.12 to 3.47 Å, where F had 4 Ba at 2.66 Å and 4 F at 3.20 Å (of which 2 F are now 3.77 to 4.01 Å away), and lies 0.9 Å off the site, and one Ba atom has moved 0.9 Å away from the defect's site.", "HSE06 often makes so wide a gap too narrow, by a few tenths of an eV or, in the widest, by over 2 eV, so levels may lie further from one edge or both than is given, and one just inside the true gap may be missed."], "on_the_method": {"known_error": "This sort of defect wasn't checked systematically, but donors' levels deeper than 0.1 eV were 0.3 eV from measured ones on average, and anion vacancies' 0.5 eV."}}, "run_times": {"this_property": ["Our DFT code, r²SCAN single point, 2 runs (8 atoms): 11 s (75 k-points) and 11 s (192 k-points) on 4 vCPUs (AMD EPYC).", "Our DFT code, r²SCAN single point with band energies, 2 runs (8 atoms, 75 k-points): 9 s (bands at 3 k-points) and 17 s (bands at 58 k-points) on 4 vCPUs (AMD EPYC).", "Our DFT code, HSE06 single point with band energies (8 atoms, 75 k-points, bands at 2 k-points): 44 s on 16 vCPUs (AMD EPYC).", "Our DFT code, r²SCAN single point with band energies (8 atoms, 147 k-points, bands at 4 k-points): 9 s on 4 vCPUs (AMD EPYC).", "Our DFT code, r²SCAN DFPT Γ-point phonons, permittivity and Born charges with their ground state (8 atoms, 72 k-points, further k-points of its own for the field's response): 36 s on 16 vCPUs (AMD EPYC).", "pydefect, finite-size charge corrections, 11 runs: 2 to 3 s each on 4 vCPUs, summing to 25 s.", "Its runs, timed or not, include those on the perfect crystal, and the semilocal search for the defect's structures."]}}